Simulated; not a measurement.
{"formula": "V4CrMn3", "space_group": "P4/mmm", "property": "magnetic ground state among collinear orders", "method": {"name": "r²SCAN", "program": "dft", "known_error": "On metals of V to Ni other than oxides and halides in our tests, it told rightly whether a magnet has a net moment or is an antiferromagnet in 82 of 96, made strong magnets' net moments 14% too large on average, and gave moments to 13 of 22 that have no magnetic order. Its competing phases and elements may have used any of our builds. Put on one zero, their energies agreed within 0.13 meV per atom in nine of ten, but about one magnetic run in fifty ended in another state."}, "notes": ["The moments are spins alone, and a site's is that within a sphere whose radius is about 0.4 of its atom's shortest bond.", "A label such as V1 counts that element's sites, in the structure's order.", "Moments that are too large can reverse the polarisation's sign, as they do in iron.", "r²SCAN puts the magnetic metals Cr, Fe and Co too low in energy beside many of their compounds, so one that has been made can seem unstable, most of all where that element is among its competing phases.", "In our tests r²SCAN made most magnetic metals' net moments too large, a few by over half. A weak moment can be several times too large, and even a large one may not be real.", "r²SCAN's large moments on V made several metals' volumes over 5% too large in our tests."], "caution": "Some of these results are doubtful; see the notes after them.", "structure": {"cell": {"a": 2.957, "c": 11.79}, "sites": [["V", "2g", 0, 0, 0.1237], ["V", "2g", 0, 0, 0.3744], ["Cr", "1c", 0.5, 0.5, 0], ["Mn", "1d", 0.5, 0.5, 0.5], ["Mn", "2h", 0.5, 0.5, 0.2501]], "relaxed_in": "r²SCAN", "starting_structure": "a calculated one from the Alexandria database"}, "values": {"magnetic_order": "ferrimagnetic", "kind_of_order_is_decided_in_this_method": true, "net_moment_μB_per_formula_unit": 1.02, "magnetisation_T": 0.12, "site_moments_μB": {"V1": -1.53, "V2": -1.84, "Cr": 1.78, "Mn1": 2.5, "Mn2": 2.4}, "spin_polarisation_at_fermi_level_percent": -32, "list_of_orders": [{"order": "the ground state's order (spins opposed in all of the Cr–V1 pairs at 2.55 Å and none of the Cr–Cr pairs at 2.96 Å)", "energy_meV_per_magnetic_atom": 0}, {"order": "spins opposed in half of the Cr–Cr pairs at 2.96 Å (no moment on V, 0.4 μB on Cr and no moment on Mn)", "energy_meV_per_magnetic_atom": 151}, {"order": "no moments", "energy_meV_per_magnetic_atom": 152}]}, "ground_state": {"method": "r²SCAN", "program": "dft", "energy_above_hull_meV_per_atom": 4}, "notes_on_the_results": {"notes": ["By their coarse meshes of k-points, the list's energies can be several meV off.", "The polarisation is averaged over about 0.1 eV, and is negative since it favours the minority spin.", "Spins are opposed in all of the Cr–V1 pairs at 2.55 Å and in all of the Mn2–V2 pairs at 2.55 Å.", "This is the lowest state found from 84 collinear starts. The list's distances and energies, per V or Cr or Mn atom, are from rougher runs with fewer k-points, on the structure relaxed from parallel spins. Some spins of a parallel start turned over by themselves, so there is no relaxed parallel state to compare with."]}}